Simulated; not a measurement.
{"formula": "YScAgAu", "space_group": "F-43m", "property": "relaxed structure and formation energy", "method": {"name": "r²SCAN", "program": "our DFT code", "known_error": "On alloys and other crystals with few anions or none in our tests, it missed measured formation enthalpies by 0.05 eV per atom and volumes by 1.5% on average. Its competing phases and elements may have used any of our builds. Put on one zero, their energies agreed within 0.13 meV per atom in nine of ten, but about one magnetic run in fifty ended in another state."}, "notes": ["A learned potential took the relaxation's first steps, and DFT finished it. No distortion of lower symmetry was looked for, except any that an order of spins or orbitals brings, so the crystal may be unstable against one.", "The values with spin–orbit coupling rest on a further run, with no atom moved. All the others leave it out. In our tests on six compounds, our DFT code and VASP differed by 0.01 eV per atom on average in the coupling's effect on the formation energy.", "The hull is built from a list of measured and predicted phases of these elements, in the same method. Most of those were relaxed by a learned potential and then loosely by DFT, which in a few left the potential's cell as it was.", "In our tests the cohesive energies of 22 transition metals missed by 0.4 eV per atom on average, and a compound carries its elements' errors in proportion.", "The states at the Fermi level are averaged over about 0.1 eV.", "Our list of phases has no other structure of this formula, so none was compared."], "structure": {"cell": {"a": 7.009}, "sites": [["Y", "4a", 0, 0, 0], ["Sc", "4b", 0.5, 0.5, 0.5], ["Ag", "4c", 0.25, 0.25, 0.25], ["Au", "4d", 0.75, 0.75, 0.75]], "relaxed_in": "r²SCAN", "before_relaxation": {"source": "a calculated one from the Open Quantum Materials Database", "space_group": "F-43m", "cell": {"a": 7.044}, "sites": [["Y", "4a", 0, 0, 0], ["Sc", "4b", 0.5, 0.5, 0.5], ["Ag", "4c", 0.25, 0.25, 0.25], ["Au", "4d", 0.75, 0.75, 0.75]]}}, "values": {"formation_energy_eV_per_atom": -0.58, "energy_above_hull_meV_per_atom": 45, "cohesive_energy_eV_per_atom": 4.19, "band_gap_eV": 0.0, "states_at_fermi_level_per_eV_per_atom": 0.62, "unenhanced_sommerfeld_coefficient_mJ_per_K2_per_mol_of_atoms": 1.46, "density_g_per_cm3": 8.46, "volume_Å3_per_atom": 21.52, "magnetic_order": "none", "formation_energy_with_spin_orbit_eV_per_atom": -0.601, "band_gap_with_spin_orbit_eV": 0.0, "states_at_fermi_level_with_spin_orbit_per_eV_per_atom": 0.59, "dimensions_of_bonding": 3, "is_polar": false, "nearest_neighbours_Å": {"Sc–Ag": 3.04, "Y–Ag": 3.04, "Y–Au": 3.04}, "neighbours": {"Y": "4 Ag at 3.04 Å, 4 Au at 3.04 Å and 6 Sc at 3.50 Å", "Sc": "4 Ag at 3.04 Å, 4 Au at 3.04 Å and 6 Y at 3.50 Å", "Ag": "4 Y at 3.04 Å, 4 Sc at 3.04 Å and 6 Au at 3.50 Å", "Au": "4 Y at 3.04 Å, 4 Sc at 3.04 Å and 6 Ag at 3.50 Å"}, "lowest_mixture_of_other_formulas": [{"formula": "YAg2", "space_group": "I4/mmm", "share_of_atoms": 0.375, "formation_energy_eV_per_atom": -0.315, "structure_is_from": "the Materials Project"}, {"formula": "Sc2Au", "space_group": "Pnma", "share_of_atoms": 0.375, "formation_energy_eV_per_atom": -0.715, "structure_is_from": "the Materials Project"}, {"formula": "YAu", "space_group": "Cmcm", "share_of_atoms": 0.25, "formation_energy_eV_per_atom": -0.957, "structure_is_from": "the Materials Project"}], "energy_above_that_mixture_meV_per_atom": 45}, "notes_on_the_results": {"notes": ["The formation energy is relative to hcp Y (ferromagnetic in r²SCAN, unlike the real metal; the moments lower that metal by about 40 meV per Y atom), hcp Sc (ferromagnetic in r²SCAN, unlike the real metal; the moments lower that metal by about 40 meV per Sc atom), fcc Ag and fcc Au.", "No lower state came from starting with parallel or opposed spins."]}, "run_times": {"relaxation_and_ground_state": ["The learned potential PET-MAD, first guess at the structure, which DFT may not use (4 atoms): 11 s on 4 vCPUs (AMD EPYC).", "Our DFT code, r²SCAN single point, 9 runs: from 5 s (4 atoms, 7×7×7 k-mesh, light settings) to 23 s (8 atoms, 256 k-points, spin-polarised, light settings) on 4 vCPUs (AMD EPYC), summing to 85 s.", "Our DFT code, r²SCAN relaxation, 2 runs (4 atoms): 7 s (432 k-points, 4 steps) and 19 s (14×14×14 k-mesh, 3 steps) on 4 vCPUs (AMD EPYC).", "Our DFT code, r²SCAN single point with band energies (4 atoms, 8×8×8 k-mesh, bands at 96 k-points): 11 s on 4 vCPUs (AMD EPYC).", "Our DFT code, r²SCAN single point with density of states (4 atoms, 12×12×12 k-mesh): 12 s on 4 vCPUs (AMD EPYC).", "Our DFT code, r²SCAN+SOC single point with density of states (4 atoms, 12×12×12 k-mesh): 11 s on 16 vCPUs (AMD EPYC).", "Together these used 13 vCPU-minutes."]}}